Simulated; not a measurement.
{"formula": "Mg8Ag2Au", "space_group": "C2/m", "property": "electric field gradients and quadrupole couplings", "method": {"name": "r²SCAN", "program": "dft", "known_error": "These runs use's own PAW data, which differ from the ground state's."}, "notes": ["The gradients are for atoms at rest. Vzz is the tensor's principal value of largest size. A coupling is the size of eQVzz/h, for the isotope's tabulated quadrupole moment Q (Stone, IAEA, INDC(NDS)-0833, 2021). A site's number counts its element's sites in the structure's order.", "Spin–orbit coupling is left out, which can move the gradients at and beside Au. In our tests it moved some heavy elements' by next to nothing, and Bi's in Bi₂Se₃ by over half."], "caution": "Some of these results are doubtful; see the notes after them.", "values": {"sites": {"Mg1": {"Vzz_1e21_V_per_m2": 2.3, "asymmetry": 0.3, "isotope": "25Mg", "quadrupole_coupling_size_MHz": 11.1, "highest_NQR_line_MHz": 3.26}, "Mg2": {"Vzz_1e21_V_per_m2": -0.49, "asymmetry": 0.24, "isotope": "25Mg", "quadrupole_coupling_size_MHz": 2.35, "highest_NQR_line_MHz": 0.696}, "Mg3": {"Vzz_1e21_V_per_m2": -0.54, "asymmetry": 0.74, "isotope": "25Mg", "quadrupole_coupling_size_MHz": 2.58, "highest_NQR_line_MHz": 0.713}, "Mg4": {"Vzz_1e21_V_per_m2": 0.72, "asymmetry": 0.28, "isotope": "25Mg", "quadrupole_coupling_size_MHz": 3.45, "highest_NQR_line_MHz": 1.02}, "Ag": {"Vzz_1e21_V_per_m2": 2.66, "asymmetry": 0.53}, "Au": {"Vzz_1e21_V_per_m2": 10.0, "asymmetry": 0.8, "Vzz_axis": "at 51° to its shortest bond (to Mg)", "isotope": "197Au", "quadrupole_coupling_size_MHz": 132, "highest_NQR_line_MHz": 73.0}}}, "structure": {"cell": {"a": 15.354, "b": 4.683, "c": 6.669, "beta": 113.41}, "sites": [["Mg", "4i", 0.1097, 0, 0.4343], ["Mg", "4i", 0.1637, 0, 0.9266], ["Mg", "4i", 0.3165, 0, 0.7522], ["Mg", "4i", 0.4807, 0, 0.2323], ["Ag", "4i", 0.3185, 0, 0.329], ["Au", "2a", 0, 0, 0]], "relaxed_in": "r²SCAN", "starting_structure": "a calculated one from the Alexandria database"}, "ground_state": {"method": "r²SCAN", "program": "dft", "energy_above_hull_meV_per_atom": 36, "magnetic_order": "none"}, "notes_on_the_results": {"notes": ["At Au, a coarser mesh of k-points changes the gradient by 8%.", "By Löwdin's projections in the DFT code, Au's d orbitals hold 9.83 electrons, and dxy + dx²−y² − (dxz + dyz)/2 − dz² is −0.01, with z along the axis of Vzz. These counts move charge from anions to cations, so they compare only between sites with like neighbours, and to about 0.03 electron. A positive imbalance makes Vzz more positive, but uneven p orbitals, which aren't counted, often outweigh it.", "The gradient at Au is less sure than the known error says. Those of linear gold(I) were 11 to 38% too small, and those of square-planar gold(III) up to 1.9 mm/s off, most of all where the measured one is near zero.", "At Mg1, Mg2, Mg3, Mg4 and Ag, a coarser mesh of k-points may change the gradient by up to a quarter, or by 0.04 × 10²¹ V/m² where it is small.", "Where the asymmetry is near 1, Vzz's sign and axis say little."]}, "run_times": {"this_property": ["r²SCAN single point with electric field gradients (11 atoms, 960 k-points): 1.8 min on 4 vCPUs (Intel Xeon).", "r²SCAN single point with electric field gradients on a coarser k-mesh as a check (11 atoms, 432 k-points): 55 s on 4 vCPUs (Intel Xeon).", "r²SCAN single point (11 atoms, 432 k-points): 16 s on 16 vCPUs (AMD EPYC).", "Together these used 15 vCPU-minutes."]}}